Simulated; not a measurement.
{"formula": "BaNi4O8", "space_group": "R-3m", "property": "thermal expansion", "method": {"name": "the quasi-harmonic approximation to first order (Grüneisen's relation), by finite displacements in r²SCAN+U", "program": "The DFT code for the forces and stresses, with our own scripts for the phonons and their sums", "known_error": "In our test of r²SCAN on 31 insulators without moments, mostly simple and all bonded in three dimensions, the mean coefficient near 300 K was typically 9% from the measured one, and nine in ten were within 20%, while the seven whose axes were compared, all uniaxial, were typically 1 × 10⁻⁶/K off along an axis and 4 at worst, which a crystal that expands more may exceed."}, "notes": ["The phonons are frozen waves at 2 special wavevectors, in supercells of up to 52 atoms, with the crystal pulled and pushed by up to 0.8%.", "The modes and the stiffness are kept as at 0 K, so above 300 K a real crystal's coefficient usually rises further than these do.", "The full quasi-harmonic approximation, which lets the crystal soften as it swells and here, as a simplification, takes each frequency as a straight line in the strain, tends to overshoot in insulators.", "The listed modes are at the volume of 0 K, and their Grüneisen parameters are for pressure from all sides. A single mode's is less sure than a group's, above all at a low frequency.", "Left out are defects, melting and other changes of phase, and any anharmonicity beyond the modes' shift with strain.", "The spins are held in their order of 0 K at every temperature, so the change of volume as that order is lost, as in Invar, is left out too, as is their heat capacity.", "Heat's excitation of an ion's low-lying d or f levels isn't calculated, so where such levels are unequally filled the axes can be far off.", "A mean coefficient is over the directions, and at one temperature unless a range is named. The bulk moduli are Reuss's bound. Those at 0 and 300 K are the static lattice's at those temperatures' volumes, so they have only the softening that comes from swelling. The modes are grouped by frequency, and their Grüneisen parameters are weighted by heat capacity. Those, the thermal pressures and any compliances are at the volume of 0 K with zero-point motion, and the mean coefficient is the thermal pressure over three times the modulus there.", "Wavevectors q are in the reciprocal axes of the conventional cell.", "The remaining notes are on the crystal's structure and ground state.", "In our tests on oxides of divalent Mn or Ni, the gap in r²SCAN with a U was mostly too narrow, by up to 1.8 eV.", "r²SCAN+U can choose the wrong magnetic order, or give one to a crystal that really has none."], "values": {"mean_linear_expansion_at_300_K_1e-6_per_K": 6.0, "expansion_by_axis_at_300_K_1e-6_per_K": {"a": 5.3, "b": 5.3, "c": 7.3}, "thermal_pressure_by_axis_at_300_K_MPa_per_K": {"a": 1.9, "b": 1.9, "c": 1.4}, "compliances_at_0_K_per_TPa": {"S11 + S12": 3.5, "S13": -0.88, "S33": 7.41}, "mean_linear_expansion_by_temperature_1e-6_per_K": {"100 K": 2.2, "200 K": 4.5, "300 K": 6.0, "400 K": 6.8, "500 K": 7.2, "700 K": 7.6, "1000 K": 7.9, "1300 K": 8.0}, "mean_linear_expansion_from_300_to_1000_K_1e-6_per_K": 7.4, "fully_quasi_harmonic_expansion_at_300_K_1e-6_per_K": 6.1, "mean_gruneisen_parameter_at_300_K": 0.76, "mean_frequency_by_third_of_the_modes_cm-1": {"lowest": 186, "middle": 472, "highest": 571}, "gruneisen_parameter_by_third_of_the_modes": {"lowest": 0.8, "middle": 0.8, "highest": 0.6}, "part_of_mean_expansion_by_third_of_the_modes_1e-6_per_K": {"lowest": 2.8, "middle": 1.9, "highest": 1.2}, "thermal_pressure_at_300_K_MPa_per_K": 1.6, "zero_point_swelling_percent_of_volume": 0.67, "volume_at_300_K_Å3_per_atom": 13.78, "density_at_300_K_g_per_cm3": 4.63, "static_bulk_modulus_GPa": 94, "bulk_modulus_at_0_K_GPa": 92, "bulk_modulus_at_300_K_GPa": 91, "heat_capacity_at_constant_pressure_at_300_K_J_per_K_mol_atoms": 17.9, "specific_heat_at_300_K_J_per_g_K": 0.465, "calculated_wavevectors": [{"at": "q = (1/2, 0, 1/2)", "percent_of_zone": 50.0, "modes_as_cm-1_and_gruneisen_parameter": [[56, 0.8], [71, 0.8], [95, 1.4], [138, 1.4], [154, 2.6], [163, 0.3], [175, 0.43], [198, 0.0], [238, 0.34], [250, 0.63], [262, 0.81], [297, 0.62], [318, 0.37], [319, 0.5], [394, 0.51], [435, 1.18], [439, 1.54], [469, 0.67], [499, 0.68], [499, 0.67], [499, 0.93], [510, 0.82], [516, 0.55], [516, 0.69], [519, 0.59], [523, 1.08], [523, 0.68], [528, 0.98], [553, 0.5], [554, 0.53], [559, 0.65], [560, 0.44], [570, 0.84], [573, 0.51], [578, 0.61], [581, 0.54], [591, 0.5], [616, 0.64], [639, 0.5]]}, {"at": "q = (1/2, 0, 1/2)", "percent_of_zone": 50.0, "modes_as_cm-1_and_gruneisen_parameter": [[56, 0.8], [71, 0.8], [95, 1.4], [138, 1.4], [154, 2.6], [164, 0.3], [175, 0.43], [197, 0.0], [238, 0.34], [251, 0.64], [260, 0.8], [297, 0.63], [315, 0.47], [318, 0.37], [394, 0.5], [435, 1.18], [438, 1.55], [469, 0.67], [498, 0.69], [499, 0.68], [500, 0.92], [510, 0.82], [516, 0.55], [517, 0.69], [520, 0.59], [523, 1.07], [524, 0.68], [529, 0.98], [553, 0.52], [554, 0.52], [559, 0.65], [561, 0.44], [570, 0.83], [573, 0.52], [578, 0.61], [580, 0.54], [592, 0.5], [616, 0.64], [639, 0.5]]}]}, "structure": {"cell": {"a": 5.674, "c": 19.099}, "sites": [["Ba", "3a", 0, 0, 0], ["Ni", "3b", 0, 0, 0.5], ["Ni", "9d", 0.5, 0, 0.5], ["O", "6c", 0, 0, 0.2168], ["O", "18h", 0.1565, 0.8435, 0.1151]], "relaxed_in": "r²SCAN+U (U = 2.4 eV on Ni)", "starting_structure": "a calculated one from the Materials Project"}, "ground_state": {"method": "r²SCAN+U", "program": "dft", "energy_above_hull_meV_per_atom": 48, "magnetic_order": "antiferromagnetic"}, "notes_on_the_results": {"notes": ["As a check, a set that samples the zone more coarsely (one special wavevector, in a supercell of 26 atoms) gives a mean coefficient of 6.0 × 10⁻⁶/K and a mean Grüneisen parameter of 0.76, both at 300 K. Along an axis the two sets' coefficients differ by up to 0.0 × 10⁻⁶/K. Both sets were chosen by the learned potential PET-OMat, which gives 6.5 × 10⁻⁶/K for the mean coefficient at 300 K, on a structure that the potential relaxed and DFT didn't.", "In the coarser set of wavevectors, the Grüneisen parameters of the groups of modes differ by up to 0.01, and their mean frequencies by up to 1%.", "Modes with a negative Grüneisen parameter cancel under 1% of what the rest adds to the mean coefficient. In the coarser set that share is 0%.", "In DFT the crystal has no imaginary mode at the wavevectors that were calculated for these numbers, near the volume that zero-point motion gives it. It is stable throughout the zone in the learned potential PET-OMat, on a structure that the potential relaxed and DFT didn't.", "A wavevector is listed more than once where its magnetic state makes waves of that name unlike.", "A separate calculation of its harmonic spectrum, by frozen waves, found no imaginary mode at its own wavevectors."]}, "run_times": {"this_property": ["The learned potential PET-OMat, relaxation, and quasi-harmonic phonons in supercells (13-atom unit cell): 89 s on 4 vCPUs (AMD EPYC).", "r²SCAN+U single point (26 atoms, 180 k-points, spin-polarised): 70 s on 16 vCPUs (AMD EPYC).", "r²SCAN+U single point, 159 runs (spin-polarised): from 25 s (26 atoms, 180 k-points) to 5.4 min (26 atoms, 162 k-points) on 16 vCPUs, summing to 6.0 h.", "Together these used 97 vCPU-hours."]}}